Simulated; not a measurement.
{"formula": "Ta2Ni", "space_group": "Fmmm", "property": "relaxed structure and formation energy", "method": {"name": "r²SCAN", "program": "dft", "known_error": "On alloys and other crystals with few anions or none in our tests, it missed measured formation enthalpies by 0.05 eV per atom and volumes by 1.5% on average. Its competing phases and elements may have used any of our builds. Put on one zero, their energies agreed within 0.13 meV per atom in nine of ten, but about one magnetic run in fifty ended in another state."}, "notes": ["A learned potential took the relaxation's first steps, and DFT finished it. No distortion of lower symmetry was looked for, except any that an order of spins or orbitals brings, so the crystal may be unstable against one.", "The values with spin–orbit coupling rest on a further run, with no atom moved. All the others leave it out.", "The hull is built from a list of measured and predicted phases of these elements, in the same method. Most of those were relaxed by a learned potential and then loosely by DFT, which in a few left the potential's cell as it was.", "In our tests the cohesive energies of 22 transition metals missed by 0.4 eV per atom on average, and a compound carries its elements' errors in proportion.", "The states at the Fermi level are averaged over about 0.1 eV.", "The formation energy is relative to bcc Ta and ferromagnetic fcc Ni."], "structure": {"cell": {"a": 3.631, "b": 4.199, "c": 12.118}, "sites": [["Ta", "8i", 0, 0, 0.3451], ["Ni", "4a", 0, 0, 0]], "relaxed_in": "r²SCAN", "before_relaxation": {"source": "a guess, made by putting other elements into a structure that a learned potential had relaxed, and scaling its cell", "space_group": "Fmmm", "cell": {"a": 3.432, "b": 4.264, "c": 12.699}, "sites": [["Ta", "8i", 0, 0, 0.3354], ["Ni", "4a", 0, 0, 0]]}}, "values": {"formation_energy_eV_per_atom": -0.093, "energy_above_hull_meV_per_atom": 160, "cohesive_energy_eV_per_atom": 6.95, "band_gap_eV": 0.0, "states_at_fermi_level_per_eV_per_atom": 0.82, "unenhanced_sommerfeld_coefficient_mJ_per_K2_per_mol_of_atoms": 1.94, "density_g_per_cm3": 15.12, "volume_Å3_per_atom": 15.4, "magnetic_order": "none", "formation_energy_with_spin_orbit_eV_per_atom": -0.095, "band_gap_with_spin_orbit_eV": 0.0, "states_at_fermi_level_with_spin_orbit_per_eV_per_atom": 0.85, "dimensions_of_bonding": 3, "is_polar": false, "nearest_neighbours_Å": {"Ta–Ni": 2.61}, "neighbours": {"Ta": "4 Ni (2 at 2.61 and 2 at 2.82 Å) and 8 Ta (4 at 2.78, 2 at 2.93 and 2 at 3.12 Å) [cuboctahedron]", "Ni": "8 Ta (4 at 2.61 and 4 at 2.82 Å) and 4 Ni at 2.78 Å [cuboctahedron]"}, "lowest_mixture_of_other_formulas": [{"formula": "Ta7Ni6", "space_group": "R-3m", "share_of_atoms": 0.722, "formation_energy_eV_per_atom": -0.266, "structure_is_by_analogy": true}, {"formula": "Ta", "space_group": "P-42_1m", "share_of_atoms": 0.278, "formation_energy_eV_per_atom": -0.01, "lies_below_the_elements_reference": true, "structure_is_from": "the Materials Project"}], "energy_above_that_mixture_meV_per_atom": 103}, "measured": ["Measured on NiTa2 (C16, I4/mcm): band gap 0 eV (a metal, no gap).", "Measured on Ta2Ni (I4/mcm): volume 15.69 Å³/atom (diffraction).", "Measured on Ta2Ni (I4/mcm): volume 15.55 Å³/atom (diffraction)."], "notes_on_the_results": {"notes": ["The crystal lies 160 meV per atom above another structure of this formula, a measured one (COD 1524530) in space group I4/mcm. That structure has a formation energy of −0.253 eV per atom and 15.4 Å³ per atom, and is listed with 6 atoms in its primitive cell. On its own mesh of k-points, that structure's gap is zero in r²SCAN.", "No lower state came from starting with parallel or opposed spins."]}, "run_times": {"relaxation_and_ground_state": ["The learned potential PET-OMat, first guess at the structure, which DFT may not use (3 atoms): 7 s on 4 vCPUs (AMD EPYC).", "r²SCAN single point, 11 runs: from 6 s (3 atoms, 768 k-points, light settings) to 18 s (6 atoms, 392 k-points, spin-polarised, light settings) on 4 vCPUs (Intel Xeon), summing to 2.2 min.", "r²SCAN single point (6 atoms, 384 k-points, spin-polarised, light settings): 10 s on 16 vCPUs (Intel Xeon).", "r²SCAN relaxation (3 atoms, 756 k-points, 6 steps): 36 s on 4 vCPUs (Intel Xeon).", "r²SCAN relaxation (3 atoms, 4,608 k-points, 5 steps): 22 s on 16 vCPUs (Intel Xeon).", "r²SCAN single point with band energies (3 atoms, 1,125 k-points, bands at 711 k-points): 14 s on 4 vCPUs (Intel Xeon).", "r²SCAN single point with density of states (3 atoms, 3,087 k-points): 57 s on 4 vCPUs (Intel Xeon).", "r²SCAN+SOC single point with density of states (3 atoms, 3,087 k-points): 30 s on 16 vCPUs (Intel Xeon).", "Together these used 33 vCPU-minutes."]}}